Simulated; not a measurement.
{"formula": "SrGeP2", "space_group": "C2/c", "property": "refractive index and optical absorption", "method": {"name": "r²SCAN by independent particles, moved to HSE06's gap, without excitons, local fields, phonons or spin–orbit coupling", "program": "dft", "known_error": "In our tests on 54 crystals with direct gaps over 1.2 eV, it missed the refractive index measured below the gap by 3% on average, while Abbe numbers were about a quarter too high, and absorption near the edge was often only half the measured."}, "notes": ["The onsets share the error of HSE06's gap. In our tests on 150 semiconductors to which it gave 1 to 4 eV, HSE06 missed the measured gap by 0.3 eV on average, and was up to about 1 eV too narrow in ionic ones.", "The remaining notes are on the crystal's structure and ground state.", "The gap in r²SCAN is typically 20 to 30% too narrow, by our tests."], "caution": "Some of these results are doubtful; see the notes after them.", "structure": {"cell": {"a": 10.6, "b": 10.542, "c": 14.152, "beta": 100.62}, "sites": [["Sr", "8f", 0.0187, 0.1719, 0.3918], ["Sr", "8f", 0.2037, 0.4539, 0.1185], ["Ge", "8f", 0.1028, 0.1875, 0.6581], ["Ge", "8f", 0.1441, 0.4369, 0.8393], ["P", "4e", 0, 0.4187, 0.25], ["P", "4e", 0, 0.9437, 0.25], ["P", "8f", 0.0274, 0.3323, 0.9407], ["P", "8f", 0.1901, 0.045, 0.5605], ["P", "8f", 0.2392, 0.194, 0.2467]], "relaxed_in": "r²SCAN", "starting_structure": "a calculated one from the Alexandria database"}, "values": {"refractive_index_at_long_wavelengths": 2.95, "electronic_permittivity": 8.69, "refractive_index_at_589_nm": 3.45, "refractive_index_at_589_nm_by_polarisation": {"nearly perpendicular to the ab plane": 3.32, "along b": 3.51, "at 5° from a": 3.52}, "birefringence_at_long_wavelengths": 0.081, "birefringence_at_589_nm": 0.201, "abbe_number": null, "onset_of_direct_absorption_at_1_per_μm_eV": 2.01, "onset_above_band_gap_eV": 0.41, "onset_of_direct_absorption_at_10_per_μm_eV": 2.56, "direct_absorption_at_589_nm_per_μm": 2.1, "efficiency_of_an_ideal_solar_cell_0.5_μm_thick_by_direct_absorption_percent": 18.9}, "ground_state": {"method": "r²SCAN", "program": "dft", "energy_above_hull_meV_per_atom": 42, "magnetic_order": "none"}, "notes_on_the_results": {"notes": ["Every transition is moved up by 0.40 eV, which makes the least direct gap 1.64 eV, as in HSE06. The band gap in HSE06 is 1.60 eV, and without phonons nothing is absorbed between the two.", "The transition across r²SCAN's least direct gap, at Γ, is forbidden or nearly so: its Kane energy 2|p|²/m is under 0.01 eV. The first transition at that point whose mean Kane energy is 1 eV or more lies 0.36 eV higher.", "Direct absorption that is under 1 per μm, but can still matter in a thick piece, begins at the least direct gap of 1.64 eV.", "The polarisations' onsets lie close together: their spread, from where one reaches 1 per μm to where all do, is 0.05 eV.", "Up to 9 eV, the mean ε₂, smoothed by 0.1 eV, has a peak of 16 at 4.7 eV.", "Light of 589 nm lies above the direct gap, so the index there is the real part of a complex one, which we haven't tested and which can change fast with the wavelength. The mean index rises by 0.4491 from 656 to 486 nm, for an Abbe number of 5.5, which doesn't count, since the crystal absorbs at or near those wavelengths.", "Sunlight (AM1.5G) offers 25.4 mA/cm² above the band gap of 1.60 eV, of which a film 500 nm thick on a mirror, with no reflection at its front, absorbs 15.9. With only the radiative loss of a perfect absorber with that gap, a film's efficiency would be 18.9%."]}, "run_times": {"this_property": ["HSE06 single point with band energies (32 atoms, 18 k-points, bands at 6 k-points): 44 s on 32 vCPUs (AMD EPYC).", "r²SCAN single point with independent-particle optics (32 atoms, 24 k-points, 12-point k-mesh for the optics, 318 bands, k·p interpolation between the k-points): 65 s on 16 vCPUs (AMD EPYC).", "r²SCAN single point with independent-particle optics (32 atoms, 24 k-points, 1 k-point for the optics, 87 empty bands): 28 s on 16 vCPUs (AMD EPYC).", "Together these used 48 vCPU-minutes."]}}